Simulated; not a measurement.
{"formula": "Hf2Cu2Al", "space_group": "P4/mbm", "property": "Bader charges", "method": {"name": "r²SCAN, with Bader's analysis of the density", "program": "our DFT code", "known_error": "In our tests on over 100 crystals, our DFT code's and VASP's mean charges of an element differed by 0.01 e in the median, and by about 0.3 e at most, in perchlorates, where our DFT code's match a calculation with all the electrons."}, "notes": ["A Bader charge is not an oxidation state: in a salt it's usually smaller, and in an alloy it also counts how the atoms share the space.", "Our own script averages the atoms' charges, and gives any maximum of the density on a bond between two like atoms of a non-metal or metalloid to those atoms.", "Electrons between the atoms, as in an electride, count as an atom's unless the density has a maximum there.", "The values leave out spin–orbit coupling."], "values": {"mean_charges_e": {"Hf": 1.49, "Cu": -1.68, "Al": 0.38}, "mean_basin_volumes_Å3": {"Hf": 14.8, "Cu": 19.0, "Al": 15.2}}, "structure": {"cell": {"a": 6.73, "c": 3.66}, "sites": [["Hf", "4g", 0.17, 0.67, 0], ["Cu", "4h", 0.3717, 0.8717, 0.5], ["Al", "2b", 0, 0, 0.5]], "relaxed_in": "r²SCAN", "starting_structure": "a calculated one from the Alexandria database"}, "ground_state": {"method": "r²SCAN", "program": "our DFT code", "energy_above_hull_meV_per_atom": 22, "magnetic_order": "none"}, "run_times": {"this_property": ["Our DFT code, r²SCAN single point with Bader charges (10 atoms, 512 k-points): 37 s on 4 vCPUs (AMD EPYC)."]}}